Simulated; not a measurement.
{"formula": "YGe2", "space_group": "Cmmm", "property": "shifts of the vibrations at Γ with pressure", "method": {"name": "harmonic modes at Γ, from force constants by perturbation theory in r²SCAN, in cells with 2% less and more volume, with the shape and atoms relaxed", "program": "The DFT code, with our own scripts for the modes and their slopes", "known_error": "In our only test on a metal, Sb, the slope was nearly twice the measured one, while in 14 insulators without moments, half of 62 measured slopes, all under 10 cm⁻¹ per GPa, were met within 0.4."}, "notes": ["A Grüneisen parameter is −d ln ν/d ln V, and a slope is that times the frequency over the bulk modulus, both at zero pressure and 0 K.", "Under 50 cm⁻¹ neither a Grüneisen parameter nor a slope counts as a value, since a small error in the forces can change them much.", "In our tests, two codes' Grüneisen parameters differed by up to 0.15 for lines above 170 cm⁻¹, and mostly by up to 0.4 for those from 90 to 150, and none under 90 was compared. For a line near 90 cm⁻¹ that pressure softens fast, they were −5.9 and −4.4.", "The k-points can move a metal's low modes far: in our tests a denser mesh raised one by half in one metal, and made a large imaginary one real in another."], "caution": "Some of these results are doubtful; see the notes after them.", "structure": {"cell": {"a": 4.058, "b": 31.91, "c": 3.956}, "sites": [["Y", "4i", 0, 0.4298, 0], ["Y", "4j", 0, 0.3125, 0.5], ["Ge", "2a", 0, 0, 0], ["Ge", "2c", 0.5, 0, 0.5], ["Ge", "4i", 0, 0.1479, 0], ["Ge", "4i", 0, 0.2271, 0], ["Ge", "4j", 0, 0.0995, 0.5]], "relaxed_in": "r²SCAN", "starting_structure": "a calculated one from the Materials Cloud three-dimensional crystals database, as copied in the data set Massive Atomic Diversity"}, "values": {"highest_mode_slope_cm-1_per_GPa": 4.7, "highest_mode_gruneisen_parameter": 1.47, "least_gruneisen_parameter_of_modes_from_50_cm-1": 0.7, "modes": [{"frequency_cm-1": 39, "symmetry": "B3g", "allowed_in": "Raman", "gruneisen_parameter": null, "slope_cm-1_per_GPa": null, "kinetic_energy_and_motion": "Ge 65%, Y 35%"}, {"frequency_cm-1": 43, "symmetry": "B1g", "allowed_in": "Raman", "gruneisen_parameter": null, "slope_cm-1_per_GPa": null, "kinetic_energy_and_motion": "Ge 60%, Y 40%"}, {"frequency_cm-1": 48, "symmetry": "B3u", "allowed_in": "infrared", "gruneisen_parameter": null, "slope_cm-1_per_GPa": null, "kinetic_energy_and_motion": "Ge 77%, Y 23%"}, {"frequency_cm-1": 54, "symmetry": "B1u", "allowed_in": "infrared", "gruneisen_parameter": 2.0, "slope_cm-1_per_GPa": 1.4, "kinetic_energy_and_motion": "Ge 72%, Y 28%"}, {"frequency_cm-1": 63, "symmetry": "B3u", "allowed_in": "infrared", "gruneisen_parameter": 3.2, "slope_cm-1_per_GPa": 2.6, "kinetic_energy_and_motion": "Ge 85%, Y 15%; stretches Ge–Ge"}, {"frequency_cm-1": 66, "symmetry": "B3g", "allowed_in": "Raman", "gruneisen_parameter": 0.7, "slope_cm-1_per_GPa": 0.6, "kinetic_energy_and_motion": "Ge 84%, Y 16%"}, {"frequency_cm-1": 73, "symmetry": "Ag", "allowed_in": "Raman", "gruneisen_parameter": 2.4, "slope_cm-1_per_GPa": 2.4, "kinetic_energy_and_motion": "Y 56%, Ge 44%"}, {"frequency_cm-1": 74, "symmetry": "B2u", "allowed_in": "infrared", "gruneisen_parameter": 2.2, "slope_cm-1_per_GPa": 2.1, "kinetic_energy_and_motion": "Y 56%, Ge 44%"}, {"frequency_cm-1": 75, "symmetry": "B1u", "allowed_in": "infrared", "gruneisen_parameter": 1.9, "slope_cm-1_per_GPa": 1.9, "kinetic_energy_and_motion": "Ge 85%; stretches Ge–Ge"}, {"frequency_cm-1": 78, "symmetry": "B1g", "allowed_in": "Raman", "gruneisen_parameter": 1.7, "slope_cm-1_per_GPa": 1.8, "kinetic_energy_and_motion": "Ge 65%, Y 35%"}, {"frequency_cm-1": 83, "symmetry": "B3u", "allowed_in": "infrared", "gruneisen_parameter": 2.2, "slope_cm-1_per_GPa": 2.4, "kinetic_energy_and_motion": "Ge 97%"}, {"frequency_cm-1": 99, "symmetry": "Ag", "allowed_in": "Raman", "gruneisen_parameter": 2.7, "slope_cm-1_per_GPa": 3.5, "kinetic_energy_and_motion": "Y 52%, Ge 48%"}, {"frequency_cm-1": 99, "symmetry": "B2u", "allowed_in": "infrared", "gruneisen_parameter": 2.7, "slope_cm-1_per_GPa": 3.6, "kinetic_energy_and_motion": "Y 56%, Ge 44%"}, {"frequency_cm-1": 121, "symmetry": "B1u", "allowed_in": "infrared", "gruneisen_parameter": 2.1, "slope_cm-1_per_GPa": 3.3, "kinetic_energy_and_motion": "Ge 91%; stretches Ge–Ge"}, {"frequency_cm-1": 124, "symmetry": "B3u", "allowed_in": "infrared", "gruneisen_parameter": 2.2, "slope_cm-1_per_GPa": 3.6, "kinetic_energy_and_motion": "Ge 99%; stretches Ge–Ge"}, {"frequency_cm-1": 128, "symmetry": "B3g", "allowed_in": "Raman", "gruneisen_parameter": 1.9, "slope_cm-1_per_GPa": 3.1, "kinetic_energy_and_motion": "Y 79%, Ge 21%"}, {"frequency_cm-1": 134, "symmetry": "B2u", "allowed_in": "infrared", "gruneisen_parameter": 1.3, "slope_cm-1_per_GPa": 2.4, "kinetic_energy_and_motion": "Ge 99%"}, {"frequency_cm-1": 136, "symmetry": "Ag", "allowed_in": "Raman", "gruneisen_parameter": 1.9, "slope_cm-1_per_GPa": 3.3, "kinetic_energy_and_motion": "Y 85%"}, {"frequency_cm-1": 137, "symmetry": "B2u", "allowed_in": "infrared", "gruneisen_parameter": 2.0, "slope_cm-1_per_GPa": 3.6, "kinetic_energy_and_motion": "Ge 98%"}, {"frequency_cm-1": 139, "symmetry": "B1g", "allowed_in": "Raman", "gruneisen_parameter": 1.9, "slope_cm-1_per_GPa": 3.5, "kinetic_energy_and_motion": "Y 61%, Ge 39%"}, {"frequency_cm-1": 155, "symmetry": "B3u", "allowed_in": "infrared", "gruneisen_parameter": 1.7, "slope_cm-1_per_GPa": 3.6, "kinetic_energy_and_motion": "Y 62%, Ge 38%"}, {"frequency_cm-1": 165, "symmetry": "B1u", "allowed_in": "infrared", "gruneisen_parameter": 1.6, "slope_cm-1_per_GPa": 3.5, "kinetic_energy_and_motion": "Ge 55%, Y 45%"}, {"frequency_cm-1": 169, "symmetry": "B3g", "allowed_in": "Raman", "gruneisen_parameter": 1.8, "slope_cm-1_per_GPa": 4.0, "kinetic_energy_and_motion": "Y 60%, Ge 40%"}, {"frequency_cm-1": 173, "symmetry": "Ag", "allowed_in": "Raman", "gruneisen_parameter": 1.45, "slope_cm-1_per_GPa": 3.3, "kinetic_energy_and_motion": "Ge 94%; stretches Ge–Ge"}, {"frequency_cm-1": 181, "symmetry": "B1u", "allowed_in": "infrared", "gruneisen_parameter": 1.69, "slope_cm-1_per_GPa": 4.0, "kinetic_energy_and_motion": "Y 55%, Ge 45%"}, {"frequency_cm-1": 195, "symmetry": "B2u", "allowed_in": "infrared", "gruneisen_parameter": 1.5, "slope_cm-1_per_GPa": 3.9, "kinetic_energy_and_motion": "Ge 60%, Y 40%"}, {"frequency_cm-1": 196, "symmetry": "B1g", "allowed_in": "Raman", "gruneisen_parameter": 2.09, "slope_cm-1_per_GPa": 5.4, "kinetic_energy_and_motion": "Y 58%, Ge 42%"}, {"frequency_cm-1": 200, "symmetry": "B3u", "allowed_in": "infrared", "gruneisen_parameter": 2.05, "slope_cm-1_per_GPa": 5.4, "kinetic_energy_and_motion": "Y 58%, Ge 42%"}, {"frequency_cm-1": 224, "symmetry": "B2u", "allowed_in": "infrared", "gruneisen_parameter": 1.46, "slope_cm-1_per_GPa": 4.3, "kinetic_energy_and_motion": "Ge 93%; stretches Ge–Ge"}, {"frequency_cm-1": 230, "symmetry": "B1g", "allowed_in": "Raman", "gruneisen_parameter": 2.12, "slope_cm-1_per_GPa": 6.4, "kinetic_energy_and_motion": "Ge 94%; stretches Ge–Ge"}, {"frequency_cm-1": 232, "symmetry": "Ag", "allowed_in": "Raman", "gruneisen_parameter": 1.75, "slope_cm-1_per_GPa": 5.3, "kinetic_energy_and_motion": "Ge 99%; stretches Ge–Ge"}, {"frequency_cm-1": 241, "symmetry": "B1u", "allowed_in": "infrared", "gruneisen_parameter": 1.5, "slope_cm-1_per_GPa": 4.8, "kinetic_energy_and_motion": "Ge 90%; stretches Ge–Ge"}, {"frequency_cm-1": 242, "symmetry": "B3g", "allowed_in": "Raman", "gruneisen_parameter": 1.47, "slope_cm-1_per_GPa": 4.7, "kinetic_energy_and_motion": "Ge 91%; stretches Ge–Ge"}], "bulk_modulus_GPa": 76, "percent_change_of_axes_for_1_percent_of_volume": {"a": 0.26, "b": 0.47, "c": 0.27}}, "ground_state": {"method": "r²SCAN", "program": "dft", "energy_above_hull_meV_per_atom": 75, "magnetic_order": "none"}, "notes_on_the_results": {"notes": ["If it's really a metal, free electrons largely hide the infrared lines.", "A separate calculation of its harmonic spectrum, by frozen waves, found no imaginary mode at its own wavevectors.", "The remaining notes are on the crystal's structure and ground state.", "Another structure of this formula, one built by analogy with a form of TmGe₂, in space group Cmcm, lies 42 meV per atom below the crystal."]}, "run_times": {"this_property": ["r²SCAN relaxation in a fixed cell, 8 runs (12 atoms, 336 k-points): from 18 s (2 steps) to 36 s (4 steps) on 16 vCPUs (AMD EPYC), summing to 3.2 min.", "r²SCAN DFPT Γ-point phonons with their ground state, 3 runs (12 atoms, 336 k-points): 35 to 37 min each on 16 vCPUs (AMD EPYC), summing to 1.8 h.", "Together these used 29 vCPU-hours."]}}